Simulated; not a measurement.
{"formula": "Y4NiAl", "space_group": "P2_1/m", "property": "relaxed structure and formation energy", "method": {"name": "r²SCAN", "program": "dft", "known_error": "On alloys and other crystals with few anions or none in our tests, it missed measured formation enthalpies by 0.05 eV per atom and volumes by 1.5% on average. Its competing phases and elements may have used any of our builds. Put on one zero, their energies agreed within 0.13 meV per atom in nine of ten, but about one magnetic run in fifty ended in another state."}, "notes": ["A learned potential took the relaxation's first steps, and DFT finished it. No distortion of lower symmetry was looked for, except any that an order of spins or orbitals brings, so the crystal may be unstable against one.", "The hull is built from a list of measured and predicted phases of these elements, in the same method. Most of those were relaxed by a learned potential and then loosely by DFT, which in a few left the potential's cell as it was.", "In our tests the cohesive energies of 22 transition metals missed by 0.4 eV per atom on average, and a compound carries its elements' errors in proportion.", "The states at the Fermi level are averaged over about 0.1 eV.", "A label such as Y1 counts that element's sites, in the structure's order.", "The formation energy is relative to hcp Y (ferromagnetic in r²SCAN, unlike the real metal; the moments lower that metal by about 40 meV per Y atom), ferromagnetic fcc Ni and fcc Al."], "structure": {"cell": {"a": 5.304, "b": 7.038, "c": 8.364, "beta": 100.8}, "sites": [["Y", "2e", 0.1359, 0.25, 0.0543], ["Y", "2e", 0.7804, 0.25, 0.6199], ["Y", "4f", 0.3317, 0.5117, 0.759], ["Ni", "2e", 0.6426, 0.25, 0.9466], ["Al", "2e", 0.2247, 0.25, 0.4229]], "relaxed_in": "r²SCAN", "before_relaxation": {"source": "a calculated one from the Alexandria database", "space_group": "P2_1/m", "cell": {"a": 5.361, "b": 6.994, "c": 8.357, "beta": 100.74}, "sites": [["Y", "2e", 0.1356, 0.25, 0.0562], ["Y", "2e", 0.7815, 0.25, 0.6214], ["Y", "4f", 0.3293, 0.5113, 0.7562], ["Ni", "2e", 0.6395, 0.25, 0.9498], ["Al", "2e", 0.2262, 0.25, 0.4257]]}}, "values": {"formation_energy_eV_per_atom": -0.235, "energy_above_hull_meV_per_atom": 80, "cohesive_energy_eV_per_atom": 4.36, "band_gap_eV": 0.0, "states_at_fermi_level_per_eV_per_atom": 0.8, "unenhanced_sommerfeld_coefficient_mJ_per_K2_per_mol_of_atoms": 1.89, "density_g_per_cm3": 4.78, "volume_Å3_per_atom": 25.56, "magnetic_order": "none", "dimensions_of_bonding": 3, "is_polar": false, "nearest_neighbours_Å": {"Y–Ni": 2.6, "Y–Al": 3.03}, "neighbours": {"Y1": "2 Ni at 2.60 and 2.99 Å, 1 Al at 3.03 Å and 6 Y (4 at 3.40 and 2 at 3.59 Å)", "Y2": "1 Ni at 2.96 Å, 4 Al (1 at 3.10, 1 at 3.12 and 2 at 3.54 Å) and 6 Y (2 at 3.38, 2 at 3.47 and 2 at 3.54 Å)", "Y3": "2 Ni at 2.76 and 2.96 Å (89° apart), 3 Al (1 at 3.32, 1 at 3.46 and 1 at 3.49 Å) and 8 Y at 3.36 to 3.68 Å", "Ni": "7 Y at 2.60 to 2.99 Å", "Al": "11 Y at 3.03 to 3.54 Å"}, "shortest_distances_of_other_pairs_Å": {"Ni–Ni": 4.0}, "lowest_mixture_of_other_formulas": [{"formula": "Y6Ni2Al", "space_group": "Immm", "share_of_atoms": 0.6, "formation_energy_eV_per_atom": -0.301, "structure_is_from": "Alexandria"}, {"formula": "Y8NiAl3", "space_group": "P6_3mc", "share_of_atoms": 0.4, "formation_energy_eV_per_atom": -0.332, "structure_is_by_analogy": true}], "energy_above_that_mixture_meV_per_atom": 79}, "notes_on_the_results": {"notes": ["The crystal lies 80 meV per atom above another structure of this formula, one built by analogy with a form of Y₄NiIn, in space group F-43m. That structure has a formation energy of −0.316 eV per atom and 25.2 Å³ per atom, and is listed with 24 atoms in its primitive cell. On its own mesh of k-points, that structure's gap is zero in r²SCAN.", "No lower state came from starting with parallel or opposed spins. The first, coarse run had moments, which died in the relaxation."]}, "run_times": {"relaxation_and_ground_state": ["The learned potential PET-OMat, first guess at the structure, which DFT may not use (12 atoms): 8 s on 4 vCPUs (Intel Xeon).", "r²SCAN single point, 2 runs (12 atoms): 17 s (112 k-points, light settings) and 54 s (36 k-points, spin-polarised) on 4 vCPUs (Intel Xeon).", "r²SCAN single point, 11 runs (12 atoms): from 11 s to 49 s (both of those: 112 k-points, spin-polarised, light settings) on 16 vCPUs, summing to 4.5 min.", "r²SCAN relaxation, 2 runs (12 atoms, 126 k-points, spin-polarised): 84 s (7 steps) and 1.9 min (8 steps) on 16 vCPUs (Intel Xeon).", "r²SCAN single point with band energies (12 atoms, 144 k-points, bands at 234 k-points): 28 s on 16 vCPUs (Intel Xeon).", "Together these used 2.3 vCPU-hours."]}}